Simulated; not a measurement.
{"formula": "Rb2AgCuBr5", "space_group": "Cmc2_1", "property": "altermagnetism and spin splitting", "method": {"name": "r²SCAN+U+rVV10 (U = 3 eV on Cu)", "program": "dft", "known_error": "Its classing of a given order agreed with a second analysis for all 137 antiferromagnets in our tests, so it is as sure as the calculated order and structure."}, "notes": ["These values belong to the calculated collinear order, which may well not be the real one, and another order would have others.", "The remaining notes are on the crystal's structure and ground state.", "r²SCAN+U+rVV10 can choose the wrong magnetic order, or give one to a crystal that really has none."], "caution": "Some of these results are doubtful; see the notes after them.", "values": {"is_altermagnet": false, "largest_spin_moment_within_a_sphere_μB": 0.33, "best_other_order_less_best_altermagnet_meV_per_magnetic_atom": -1.2}, "structure": {"cell": {"a": 4.247, "b": 19.345, "c": 13.466}, "sites": [["Rb", "4a", 0, 0.1285, 0], ["Rb", "4a", 0, 0.1265, 0.3688], ["Ag", "4a", 0, 0.2084, 0.7004], ["Cu", "4a", 0, 0.4389, 0.0968], ["Br", "4a", 0, 0.0393, 0.6759], ["Br", "4a", 0, 0.3022, 0.3285], ["Br", "4a", 0, 0.3112, 0.0603], ["Br", "4a", 0, 0.3502, 0.6847], ["Br", "4a", 0, 0.4996, 0.9426]], "relaxed_in": "r²SCAN+U+rVV10 (U = 3 eV on Cu)", "starting_structure": "a calculated one from the Alexandria database"}, "ground_state": {"method": "r²SCAN+U+rVV10", "program": "dft", "energy_above_hull_meV_per_atom": 47, "magnetic_order": "antiferromagnetic", "kind_of_order_is_decided_in_this_method": false}, "notes_on_the_results": {"notes": ["In the calculated order, spins are parallel out to 4.25 Å, and opposed in all of the Cu–Cu pairs at 7.14 Å and in all at 8.30 Å. The real crystal's pattern can be another.", "It isn't an altermagnet, since a translation takes one spin's atoms to the other's, which makes the two spins' bands the same at every k-point. Of the orders that were searched, the best altermagnet lies within 4 meV per Cu of it, which is too close to rank. That compares the best order of each sort on the structure and k-points of the search's rougher runs, and so leaves out what each gains by relaxing. The two oppose about the same shares of the near pairs of spins, so a list of orders by those shares may show them as one.", "The remaining notes are on the crystal's structure and ground state.", "The crystal's relaxation moved far from the starting structure.", "The magnetic order is undecided, since the lowest states are too close to rank with confidence.", "The crystal comes out as a metal with its U, which suits insulators: a U favours moments, and an order of charges or orbitals that would open a gap can be missed."]}}